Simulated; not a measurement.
{"material": "amorphous Hf₀.₆Nb₀.₄O₂.₂ on monolayer MoS₂", "family": "amorphous insulators on monolayer channels", "design": {"channel": "MoS2", "host": "Hf", "guest": "Nb", "share": 0.4, "nitrogen": 0}, "what": "one cell of amorphous Hf₀.₆Nb₀.₄O₂.₂", "formula": "Hf18Nb12O66", "method": "Quenched from the melt with the learned potential PET-MAD, which also gave the vibrations, and relaxed with its cell in r²SCAN (our DFT code). The gap with vibrations is from one snapshot, so its difference from the gap at rest is noisy. A gap is at Γ. It passes over one filled level for every 20 anions, and up to as many empty ones that are spread over fewer than ten atoms. The optical permittivity is from r²SCAN in VASP.", "check_against_measurements": {"summary": "This method failed its check, against 20 barriers for holes by photoemission on MoS₂ and WS₂ of one or more layers. A change of insulator was 1.31 eV off (root mean square), where 0.5 was allowed and predicting no change gives 1.28. The values were 1.0 eV off, and the worst, one each of TiO₂ and ZnO, 2.5 eV. Three changes of channel on silica were 0.95 eV off, against 0.57. Six conduction edges by internal photoemission were from 0.4 eV too low to 1.4 eV too high. These figures are from before hydrogen was tethered to the anions in the melt. The channel's gap, which the barrier for electrons subtracts, is unchecked, as are the density, the permittivity and the bonds.", "properties": {}}, "caveats": ["By our own rule, a cell is partly crystallised if its cations' strongest Bragg peak is over half a perfect crystal's. Glassy ones have 0.15 to 0.4 of it, and some lie between.", "The hybrid's gaps of these glasses can miss those of real films by about 2 eV either way. Silica's is 9.9 eV against a measured 8.9 (Afanas'ev and Stesmans, 2000)."], "quench_ps": 13.8, "partly_crystallised": false, "density_g_cm3": 6.056, "optical_permittivity_zz": 3.746, "gap_ev": {"r2scan": 3.816, "hse06": 4.91, "dielectric_dependent_pbe0": 5.841, "dielectric_dependent_pbe0_with_vibrations": 5.75}, "cations": {"Hf": {"anions_around": 6.167, "median_bond_angstrom": 2.088}, "Nb": {"anions_around": 5.333, "median_bond_angstrom": 1.933}}, "largest_force_left_ev_angstrom": 0.021, "structure_from_learned_potential": {"lattice_angstrom": [[11.368, 0.0, 0.0], [0.0, 11.368, 0.0], [0.0, 0.0, 11.368]], "sites_fractional": [["O", 0.3265, 0.559, 0.3168], ["Hf", 0.3792, 0.0746, 0.9051], ["O", 0.7935, 0.5868, 0.3333], ["O", 0.4649, 0.7196, 0.2085], ["Hf", 0.3051, 0.7412, 0.3083], ["O", 0.2779, 0.6383, 0.0986], ["O", 0.6417, 0.4562, 0.6737], ["Nb", 0.4009, 0.272, 0.3511], ["O", 0.8816, 0.8435, 0.8049], ["O", 0.1635, 0.3929, 0.0698], ["O", 0.3679, 0.9123, 0.972], ["O", 0.1531, 0.8066, 0.2484], ["O", 0.4298, 0.5844, 0.6361], ["O", 0.0046, 0.1794, 0.664], ["Hf", 0.9595, 0.7012, 0.8893], ["Hf", 0.741, 0.9203, 0.1655], ["O", 0.194, 0.9608, 0.7028], ["O", 0.0148, 0.2584, 0.4501], ["Nb", 0.5224, 0.977, 0.3124], ["O", 0.7067, 0.7471, 0.6101], ["O", 0.0165, 0.2405, 0.0216], ["O", 0.0575, 0.5601, 0.9615], ["Nb", 0.235, 0.5248, 0.9931], ["Hf", 0.2728, 0.103, 0.6308], ["Hf", 0.7132, 0.7981, 0.7839], ["O", 0.5079, 0.6379, 0.9845], ["O", 0.6497, 0.4846, 0.8966], ["O", 0.1049, 0.047, 0.1522], ["O", 0.0094, 0.807, 0.0287], ["O", 0.4582, 0.3736, 0.2448], ["O", 0.5487, 0.122, 0.9282], ["O", 0.9878, 0.4342, 0.2163], ["Nb", 0.0037, 0.102, 0.5187], ["Hf", 0.9732, 0.2099, 0.8461], ["O", 0.3001, 0.1631, 0.036], ["Nb", 0.6907, 0.588, 0.0267], ["O", 0.2098, 0.268, 0.6005], ["O", 0.6783, 0.9704, 0.7336], ["Nb", 0.0446, 0.9195, 0.7484], ["O", 0.0263, 0.0416, 0.86], ["O", 0.4943, 0.8615, 0.5772], ["O", 0.9824, 0.4882, 0.4734], ["O", 0.2505, 0.2532, 0.2865], ["O", 0.8716, 0.3667, 0.6512], ["Nb", 0.7194, 0.1726, 0.3774], ["O", 0.8721, 0.3711, 0.8943], ["O", 0.2739, 0.1866, 0.799], ["O", 0.294, 0.5284, 0.8349], ["Nb", 0.7924, 0.4487, 0.7636], ["Hf", 0.2549, 0.3579, 0.7454], ["Nb", 0.0484, 0.894, 0.1602], ["O", 0.5645, 0.6881, 0.7664], ["O", 0.7015, 0.0844, 0.2427], ["O", 0.9035, 0.9042, 0.2338], ["O", 0.5436, 0.6427, 0.4343], ["Hf", 0.646, 0.6795, 0.2955], ["Nb", 0.6908, 0.0542, 0.8859], ["O", 0.1569, 0.0607, 0.4899], ["Hf", 0.1727, 0.2123, 0.1284], ["O", 0.3812, 0.4465, 0.0241], ["Hf", 0.5473, 0.0386, 0.6184], ["Hf", 0.4313, 0.5358, 0.1679], ["O", 0.8013, 0.3161, 0.3361], ["O", 0.4153, 0.0284, 0.7332], ["Nb", 0.549, 0.713, 0.5877], ["Hf", 0.0446, 0.3612, 0.5886], ["O", 0.6591, 0.8542, 0.324], ["Hf", 0.3147, 0.5467, 0.5067], ["Hf", 0.488, 0.5342, 0.8139], ["Hf", 0.4949, 0.8145, 0.0326], ["O", 0.8441, 0.0973, 0.4492], ["O", 0.7723, 0.6955, 0.9268], ["O", 0.1889, 0.4805, 0.6072], ["O", 0.4179, 0.1518, 0.538], ["Hf", 0.9776, 0.4184, 0.0381], ["O", 0.6904, 0.7477, 0.1257], ["O", 0.6171, 0.1911, 0.6703], ["Nb", 0.8918, 0.4548, 0.3452], ["O", 0.6111, 0.5414, 0.1772], ["O", 0.2775, 0.7131, 0.4734], ["O", 0.083, 0.3504, 0.7892], ["O", 0.4365, 0.3705, 0.7451], ["Hf", 0.541, 0.3264, 0.6013], ["O", 0.9706, 0.9521, 0.6045], ["O", 0.7772, 0.0052, 0.0175], ["O", 0.6139, 0.8753, 0.919], ["O", 0.3892, 0.8972, 0.3457], ["O", 0.4603, 0.1278, 0.2872], ["O", 0.6092, 0.0408, 0.4485], ["O", 0.5956, 0.2747, 0.4346], ["O", 0.8267, 0.5151, 0.0709], ["O", 0.5508, 0.944, 0.1467], ["O", 0.4007, 0.3836, 0.4856], ["O", 0.8023, 0.161, 0.8382], ["O", 0.8731, 0.5859, 0.7642], ["O", 0.0881, 0.763, 0.7941]]}, "structure_after_r2scan": {"lattice_angstrom": [[11.474, 0.052, -0.324], [0.052, 11.326, 0.25], [-0.324, 0.25, 11.374]], "sites_fractional": [["O", 0.3274, 0.5619, 0.3152], ["Hf", 0.3826, 0.0666, 0.8919], ["O", 0.7968, 0.5715, 0.3344], ["O", 0.4673, 0.7161, 0.2037], ["Hf", 0.3167, 0.7451, 0.3047], ["O", 0.2792, 0.6337, 0.0863], ["O", 0.6611, 0.4535, 0.6649], ["Nb", 0.4087, 0.2571, 0.3608], ["O", 0.8769, 0.8488, 0.8074], ["O", 0.1679, 0.387, 0.0812], ["O", 0.3665, 0.9042, 0.9637], ["O", 0.1548, 0.796, 0.2543], ["O", 0.4409, 0.5735, 0.6318], ["O", 0.0085, 0.1857, 0.6676], ["Hf", 0.9598, 0.7051, 0.8972], ["Hf", 0.7421, 0.9237, 0.1547], ["O", 0.176, 0.9745, 0.7043], ["O", 0.9768, 0.2851, 0.4558], ["Nb", 0.5368, 0.9725, 0.3034], ["O", 0.7042, 0.7475, 0.6159], ["O", 0.0233, 0.2394, 0.0211], ["O", 0.0561, 0.5563, 0.9693], ["Nb", 0.2347, 0.5174, 0.9901], ["Hf", 0.2597, 0.1046, 0.6187], ["Hf", 0.7086, 0.8011, 0.7881], ["O", 0.5073, 0.6333, 0.9819], ["O", 0.6551, 0.4882, 0.8955], ["O", 0.1111, 0.0376, 0.149], ["O", 0.0035, 0.8054, 0.0365], ["O", 0.4575, 0.3792, 0.268], ["O", 0.5458, 0.1228, 0.9201], ["O", 0.9924, 0.4256, 0.2331], ["Nb", 0.9809, 0.1123, 0.5252], ["Hf", 0.9696, 0.2259, 0.8425], ["O", 0.2982, 0.1504, 0.0171], ["Nb", 0.6946, 0.5853, 0.0327], ["O", 0.2022, 0.2748, 0.5929], ["O", 0.6739, 0.9741, 0.7268], ["Nb", 0.0331, 0.932, 0.7587], ["O", 0.0166, 0.0513, 0.8658], ["O", 0.4913, 0.8578, 0.5696], ["O", 0.9797, 0.5031, 0.4831], ["O", 0.2678, 0.2266, 0.279], ["O", 0.8893, 0.3684, 0.6824], ["Nb", 0.6989, 0.179, 0.3643], ["O", 0.878, 0.3775, 0.9089], ["O", 0.2868, 0.1863, 0.7819], ["O", 0.2981, 0.5262, 0.8358], ["Nb", 0.797, 0.4579, 0.7738], ["Hf", 0.2658, 0.3599, 0.7403], ["Nb", 0.0468, 0.8896, 0.1661], ["O", 0.5632, 0.6887, 0.7639], ["O", 0.709, 0.0731, 0.2398], ["O", 0.9042, 0.9029, 0.2325], ["O", 0.5547, 0.6384, 0.4325], ["Hf", 0.6537, 0.6714, 0.2957], ["Nb", 0.6857, 0.0684, 0.8673], ["O", 0.127, 0.0751, 0.4823], ["Hf", 0.1844, 0.1984, 0.1174], ["O", 0.3782, 0.4363, 0.0364], ["Hf", 0.5332, 0.0335, 0.6072], ["Hf", 0.4325, 0.5322, 0.1718], ["O", 0.7775, 0.3178, 0.321], ["O", 0.4048, 0.0171, 0.7197], ["Nb", 0.5508, 0.7095, 0.583], ["Hf", 0.0447, 0.3739, 0.5956], ["O", 0.6634, 0.8483, 0.3194], ["Hf", 0.3201, 0.5426, 0.5011], ["Hf", 0.4857, 0.5406, 0.8212], ["Hf", 0.4981, 0.8108, 0.0288], ["O", 0.8242, 0.1135, 0.4515], ["O", 0.7753, 0.6953, 0.9329], ["O", 0.1969, 0.4866, 0.605], ["O", 0.3969, 0.1314, 0.5106], ["Hf", 0.9849, 0.414, 0.055], ["O", 0.6906, 0.7446, 0.1251], ["O", 0.5892, 0.1828, 0.6852], ["Nb", 0.8972, 0.4372, 0.3566], ["O", 0.6122, 0.537, 0.178], ["O", 0.3064, 0.7162, 0.4713], ["O", 0.1016, 0.3526, 0.7947], ["O", 0.4475, 0.375, 0.7561], ["Hf", 0.5451, 0.3354, 0.6128], ["O", 0.9513, 0.966, 0.6101], ["O", 0.7714, 0.0096, 0.0039], ["O", 0.6082, 0.8739, 0.9124], ["O", 0.3958, 0.9068, 0.3249], ["O", 0.5034, 0.143, 0.2833], ["O", 0.6112, 0.0283, 0.4495], ["O", 0.5922, 0.2673, 0.4551], ["O", 0.8293, 0.5096, 0.0804], ["O", 0.5536, 0.9441, 0.136], ["O", 0.4002, 0.3753, 0.4953], ["O", 0.7962, 0.179, 0.8302], ["O", 0.8722, 0.5967, 0.768], ["O", 0.0856, 0.7765, 0.8115]]}, "run_times": ["r²SCAN and HSE06 on the channel in our DFT code, 2 runs (3 to 12 atoms): 8 to 30 s each on 16 vCPUs (AMD EPYC, Intel Xeon).", "melt, quench and vibrations of the glass with PET-MAD, 6 runs (96 atoms): 1,964 to 2,461 s each on 4 vCPUs (AMD EPYC).", "r²SCAN relaxation of the glass in our DFT code, 6 runs (96 atoms): 124 to 821 s each on 16 vCPUs (AMD EPYC).", "levels of the glass in our DFT code, once with HSE06 and twice with dielectric-dependent PBE0, 6 runs (96 atoms): 454 to 756 s each on 16 vCPUs (AMD EPYC, Intel Xeon).", "melt and quench of the film with PET-MAD, 16 runs (124 atoms): 992 to 2,353 s each on 4 vCPUs (AMD EPYC, Intel Xeon).", "relaxation of the sheet on the film with PET-MAD and D3, 16 runs (160 atoms): 532 to 794 s each on 4 vCPUs (AMD EPYC).", "r²SCAN+rVV10 relaxation of the stack in our DFT code, 16 runs (160 atoms): 77 to 261 s each on 16 vCPUs (AMD EPYC, Intel Xeon)."]}